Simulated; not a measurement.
{"formula": "Ag3SbS3", "space_group": "R3c", "property": "phonon spectrum", "method": {"name": "harmonic phonons by finite displacements in r²SCAN+rVV10", "program": "Our DFT code for the forces and phonopy 4.13 for the interpolation, with our own scripts for the force constants and sums", "known_error": "In our tests of r²SCAN, 11 of 136 crystals with a measured structure had an imaginary mode, and in 7 crystals whose lowest mode was at 20i to 73i cm⁻¹, VASP's lay within 9 cm⁻¹ of it."}, "notes": ["The LO–TO splitting is from Born charges and ε∞ found by perturbation theory in our DFT code with r²SCAN.", "The zone's boundary is listed only where a wave doubles the cell.", "A negative frequency is an imaginary one.", "Wavevectors q are in the reciprocal axes of the conventional cell. After ≡ comes the shortest equivalent one.", "The values leave out spin–orbit coupling.", "The remaining notes are on the crystal's structure and ground state.", "A real form can lie above another if it is made at high pressure or temperature. DFT can also misrank two forms, as r²SCAN puts rutile above anatase, and hcp Co above bcc.", "r²SCAN+rVV10 puts Cu's and Ag's filled d levels too high, so such a compound's gap is typically 0.6 to 1.1 eV too narrow, and can close."], "caution": "Some of these results are doubtful; see the notes after them.", "structure": {"cell": {"a": 10.848, "c": 9.029}, "sites": [["Ag", "18b", 0.0858, 0.3784, 0], ["Sb", "6a", 0, 0, 0.5259], ["S", "18b", 0.1004, 0.2253, 0.6674]], "relaxed_in": "r²SCAN+rVV10", "starting_structure": "a calculated one from the Materials Project"}, "values": {"has_imaginary_modes": true, "most_imaginary_frequency_cm-1": -15, "most_imaginary_at": "q = (1/3, 1/3, 0)", "highest_frequency_cm-1": 333, "optical_frequencies_at_gamma_cm-1": [15, 15, 22, 32, 32, 32, 42, 42, 44, 45, 46, 46, 58, 65, 65, 89, 89, 103, 103, 115, 125, 193, 231, 231, 235, 235, 242, 248, 248, 270, 271, 275, 275, 299, 299, 315, 318, 318, 333], "frequencies_at_zone_boundary_cm-1": {"q = (0, 1/2, 1) ≡ (1/2, 1/2, 0)": [-1, 17, 20, 26, 30, 30, 32, 35, 38, 40, 43, 45, 49, 51, 57, 60, 66, 69, 87, 89, 93, 103, 109, 114, 210, 216, 228, 231, 240, 244, 258, 259, 264, 269, 275, 277, 299, 300, 313, 313, 328, 330], "q = (1/2, 0, 1/2)": [8, 8, 23, 23, 28, 28, 32, 32, 37, 37, 40, 40, 50, 50, 55, 55, 65, 65, 89, 89, 103, 103, 113, 113, 217, 217, 222, 222, 244, 244, 257, 257, 269, 269, 278, 278, 300, 300, 314, 314, 330, 330], "q = (0, 0, 3/2) ≡ (0, 1, 1/2)": [21, 21, 21, 21, 23, 23, 41, 41, 41, 41, 44, 44, 55, 55, 55, 55, 73, 73, 95, 95, 96, 96, 96, 96, 219, 219, 219, 219, 248, 248, 266, 266, 267, 267, 267, 267, 306, 306, 306, 306, 328, 328]}, "dispersion_cm-1": {"(ζ, 0, 0)": {"ζ = 0": [0, 0, 0, 15, 19, 22, 32, 32, 32, 42, 44, 44, 45, 46, 48, 58, 65, 65, 89, 90, 103, 105, 115, 125, 193, 231, 231, 235, 236, 242, 248, 262, 270, 271, 275, 275, 299, 309, 315, 318, 326, 333], "ζ = 5/8*": [-17, 14, 24, 25, 28, 29, 33, 36, 37, 38, 41, 45, 50, 52, 55, 58, 64, 65, 89, 91, 99, 102, 110, 114, 212, 214, 228, 232, 237, 242, 256, 264, 266, 268, 271, 279, 300, 304, 311, 313, 328, 330], "ζ = 3/4*": [-13, 15, 23, 26, 29, 29, 34, 36, 38, 39, 40, 45, 50, 52, 57, 59, 64, 67, 87, 88, 99, 103, 109, 111, 211, 214, 229, 232, 238, 239, 256, 262, 269, 269, 271, 278, 300, 303, 312, 313, 328, 329], "ζ = 3/2": [-1, 17, 20, 26, 30, 30, 32, 35, 38, 40, 43, 45, 49, 51, 57, 60, 66, 69, 87, 89, 93, 103, 109, 114, 210, 216, 228, 231, 240, 244, 258, 259, 264, 269, 275, 277, 299, 300, 313, 313, 328, 330]}, "(ζ, ζ, 0)": {"ζ = 0": [0, 0, 0, 15, 19, 22, 32, 32, 32, 42, 44, 44, 45, 46, 48, 58, 65, 65, 89, 90, 103, 105, 115, 125, 193, 231, 231, 235, 236, 242, 248, 262, 270, 271, 275, 275, 299, 309, 315, 318, 326, 333], "ζ = 1/3": [-15, 15, 23, 26, 29, 31, 32, 33, 37, 40, 42, 45, 48, 53, 55, 58, 61, 66, 91, 93, 93, 103, 110, 116, 210, 217, 225, 230, 241, 246, 256, 261, 265, 268, 273, 279, 299, 303, 312, 314, 328, 331], "ζ = 1/2": [-1, 17, 20, 26, 30, 30, 32, 35, 38, 40, 43, 45, 49, 51, 57, 60, 66, 69, 87, 89, 93, 103, 109, 114, 210, 216, 228, 231, 240, 244, 258, 259, 264, 269, 275, 277, 299, 300, 313, 313, 328, 330]}, "(0, 0, ζ)": {"ζ = 0": [0, 0, 0, 15, 15, 22, 32, 32, 36, 42, 42, 44, 46, 46, 47, 58, 65, 65, 89, 89, 103, 103, 116, 125, 193, 231, 231, 235, 235, 242, 248, 248, 270, 275, 275, 280, 299, 299, 318, 318, 328, 333], "ζ = 3/4*": [12, 13, 13, 31, 31, 31, 35, 35, 38, 38, 41, 43, 49, 49, 57, 60, 60, 61, 84, 84, 105, 109, 109, 112, 214, 214, 220, 237, 237, 241, 254, 254, 274, 274, 274, 276, 300, 300, 316, 316, 328, 329], "ζ = 3/2": [21, 21, 21, 21, 23, 23, 41, 41, 41, 41, 44, 44, 55, 55, 55, 55, 73, 73, 95, 95, 96, 96, 96, 96, 219, 219, 219, 219, 248, 248, 266, 266, 267, 267, 267, 267, 306, 306, 306, 306, 328, 328]}}, "density_of_states": {"bin_width_cm-1": 20, "percent_of_modes": [4, 17, 15, 5, 6, 8, 0, 0, 0, 0, 4, 6, 7, 11, 2, 8, 5], "percent_imaginary": 1.7}, "mean_frequency_cm-1": null, "zero_point_energy_meV_per_atom": null, "vibrational_entropy_J_per_K_mol_atoms": null, "isochoric_heat_capacity_J_per_K_mol_atoms": null}, "measured": ["The measured highest infrared-active phonon that isn't an LO mode is 322 cm⁻¹, seen as a shoulder, at liquid-nitrogen temperature, by infrared spectroscopy, on a powder in a CsI pellet (Soptrajanov et al., Neues Jahrbuch für Mineralogie, Abhandlungen, 1993).", "A measured frequency includes anharmonicity, which a harmonic one leaves out, and a mode that the measurement doesn't see can lie higher."], "ground_state": {"method": "r²SCAN+rVV10", "program": "our DFT code", "energy_above_hull_meV_per_atom": 15, "magnetic_order": "none"}, "notes_on_the_results": {"notes": ["The force constants are from frozen waves at 4 distinct wavevectors, on a superlattice that is at least 13 Å across. One more wave was calculated, where the interpolation was imaginary.", "There are imaginary modes at 2 of the 5 wavevectors that were calculated. The lowest calculated mode is 15i cm⁻¹ at q = (1/3, 1/3, 0). It has 84% of its kinetic energy on Ag. Ag moves furthest. So the crystal would probably distort at 0 K, unless zero-point motion prevents it. Heat can make such a structure stable, which harmonic phonons can't show.", "The optical frequencies at Γ are without the shift of the longitudinal modes, which takes none above the highest.", "The sums over the modes don't count as values, since they need every mode to be real. With every imaginary mode, which is 1.7% of all, taken as a real one of the same size, the sums over the zone give a mean frequency of 147 cm⁻¹, a zero-point energy of 27.3 meV per atom, and at 298 K an entropy of 44.8 and a heat capacity of 23.4 J/(K·mol of atoms). The lowest gap in the spectrum runs from 74 to 82 cm⁻¹.", "The dispersion's lines are in the reciprocal axes of the conventional cell, and run from Γ up to the wave that doubles the primitive cell. A point with * is interpolated, which is least sure for the lowest branches, and can make a real mode imaginary. At ζ = 0 the longitudinal modes have their shift for that direction. A mode with * that lies below the lowest calculated one may be the interpolation's own error. Here the interpolation may well make the lowest modes too soft.", "The remaining notes are on the crystal's structure and ground state.", "The crystal's relaxation moved far from the starting structure.", "The crystal lies 15 meV per atom above another structure of this formula, a measured one (COD 9009268) in space group P2_1/c."]}, "run_times": {"this_property": ["Our DFT code, r²SCAN+rVV10 single point, 107 runs: from 10 s (14 atoms, 6×6×6 k-mesh) to 7.7 min (42 atoms, 72 k-points) on 16 vCPUs, summing to 3.6 h.", "Our DFT code, r²SCAN DFPT permittivity and Born charges with their ground state (14 atoms, 54 k-points, further k-points of its own for the field's response): 31 s on 16 vCPUs (AMD EPYC).", "phonopy, phonon spectrum and thermal properties from given force constants (14 atoms): 3 s on 4 vCPUs (AMD EPYC).", "phonopy, phonon density of states from given force constants (14 atoms): 2 s on 4 vCPUs (AMD EPYC).", "phonopy, phonon dispersion from given force constants (14 atoms): 2 s on 4 vCPUs (AMD EPYC).", "Together these used 58 vCPU-hours."]}}